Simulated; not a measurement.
{"formula": "C16H8Cl2N2O2S2", "space_group": "P-1", "property": "refractive index and optical absorption", "method": {"name": "r²SCAN+rVV10 by independent particles, moved to HSE06's gap, without excitons, local fields, phonons or spin–orbit coupling", "program": "dft", "known_error": "In our tests on three crystals of molecules or rare-gas atoms the refractive index was 6 to 9% too high, partly because their relaxed cells are denser than the measured ones."}, "notes": ["Local fields, which are strong in a molecule or a molecular ion, would lower the index most along its bonds, and can halve the birefringence, though they hardly changed a carbonate's.", "The onsets rest on HSE06's gap, which is too narrow in such crystals, and leave out excitons, which lower a real edge and so take back much of that error, or reverse it. In our two tests, that gap lay 0.3 and 0.4 eV above the measured edge of absorption.", "Coordinates of k are in the reciprocal axes of the conventional cell."], "caution": "The crystal's structure or ground state is in some doubt; see the notes after the results.", "structure": {"cell": {"a": 4.553, "b": 7.791, "c": 10.322, "alpha": 92.57, "beta": 100.22, "gamma": 94.64}, "sites": [["C", "2i", 0.0189, 0.036, 0.2456], ["C", "2i", 0.072, 0.6288, 0.6754], ["C", "2i", 0.0968, 0.3441, 0.2262], ["C", "2i", 0.1409, 0.1761, 0.1869], ["C", "2i", 0.1437, 0.9376, 0.6552], ["C", "2i", 0.1856, 0.7694, 0.6164], ["C", "2i", 0.4289, 0.4461, 0.039], ["C", "2i", 0.4441, 0.2596, 0.0207], ["H", "2i", 0.0564, 0.9063, 0.2137], ["H", "2i", 0.109, 0.4991, 0.6439], ["H", "2i", 0.2368, 0.045, 0.6082], ["H", "2i", 0.3456, 0.0185, 0.0725], ["O", "2i", 0.4122, 0.797, 0.0617], ["N", "2i", 0.3069, 0.1454, 0.09], ["S", "2i", 0.2451, 0.5295, 0.1618], ["Cl", "2i", 0.3776, 0.7338, 0.488]], "relaxed_in": "r²SCAN+rVV10", "starting_structure": "a measured one from the Crystallography Open Database"}, "values": {"refractive_index_at_long_wavelengths": 2.11, "electronic_permittivity": 4.63, "refractive_index_at_589_nm": 2.06, "refractive_index_at_589_nm_by_polarisation": {"nearly perpendicular to the bc plane": 1.48, "at 38° from b": 2.06, "at 36° from c": 2.55}, "birefringence_at_long_wavelengths": 1.075, "birefringence_at_589_nm": 1.067, "abbe_number": null, "onset_of_direct_absorption_at_1_per_μm_eV": 1.77, "onset_above_band_gap_eV": 0.0, "onset_of_direct_absorption_at_10_per_μm_eV": 1.9, "direct_absorption_at_589_nm_per_μm": 13, "efficiency_of_an_ideal_solar_cell_0.5_μm_thick_by_direct_absorption_percent": 26.8}, "ground_state": {"method": "r²SCAN+rVV10", "program": "dft", "energy_above_hull_meV_per_atom": 279, "magnetic_order": "none"}, "notes_on_the_results": {"notes": ["Every transition is moved up by 0.55 eV, which makes the least direct gap 1.77 eV, as in HSE06. That is also its band gap.", "The transition across r²SCAN+rVV10's least direct gap, at the zone-boundary point k = (0.5, −0.5, 0), is weak: its Kane energy 2|p|²/m is 0.78 eV, as a mean over polarisations. The first transition at that point whose mean Kane energy is 1 eV or more lies 1.90 eV higher.", "Some polarisation reaches 1 per μm at 1.77 eV, and at 3.48 eV all of them do, a spread of 1.71 eV. The first polarisation lies at 35° from a and the last at 28° from b, 80° apart. In between, the strongest absorption falls back to 0.63 per μm, at 2.98 eV.", "Up to 9 eV, the mean ε₂, smoothed by 0.1 eV, has 6 peaks, of which the lowest in energy and the most prominent are 4.0 at 2.0 eV, 2.4 at 3.8 eV, 5.4 at 5.2 eV and 2.4 at 6.6 eV.", "Light of 589 nm lies above the direct gap, so the index there is the real part of a complex one, which we haven't tested and which can change fast with the wavelength. The mean index doesn't rise from 656 nm to 486, where it is 2.71 and 2.16, so it has no Abbe number.", "The mean indices, the absorption, its onsets and the efficiency are from n and k averaged over the three principal polarisations, whose permittivities are the eigenvalues of the complex tensor. The electronic permittivity is the mean of those eigenvalues in the static limit, and so needn't be the mean index squared. At 589 nm the three polarisations have indices of 1.74, 2.09 and 2.34, and coefficients 4πk/λ of 6.0, 0.73 and 33 per μm. The principal polarisations aren't all linear here, so their indices differ from those of linear ones, which give the birefringence. The onsets that are given for single polarisations are for linear ones, which needn't be these. Where the polarisations differ much, a real film or powder can be far from their mean, depending on its grains' size and orientation.", "Sunlight (AM1.5G) offers 20.4 mA/cm² above the band gap of 1.77 eV, of which a film 500 nm thick on a mirror, with no reflection at its front, absorbs 19.8. With only the radiative loss of a perfect absorber with that gap, a film's efficiency would be 26.8%.", "The remaining notes are on the crystal's structure and ground state.", "In our tests on crystals of molecules, so narrow a gap in r²SCAN+rVV10 was typically 25 to 40% narrower than HSE06's, which may itself be too narrow."]}, "run_times": {"this_property": ["HSE06 single point with band energies (32 atoms, 54 k-points, bands at 5 k-points): 23 s on 32 vCPUs (AMD EPYC).", "r²SCAN+rVV10 single point with independent-particle optics (32 atoms, 48 k-points, 144 bands, k·p interpolation between the k-points): 27 s on 16 vCPUs (AMD EPYC).", "r²SCAN+rVV10 single point with independent-particle optics (32 atoms, 48 k-points, 1 k-point for the optics, 40 empty bands): 18 s on 16 vCPUs (AMD EPYC).", "Together these used 24 vCPU-minutes."]}}